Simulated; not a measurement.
{"formula": "Bi2Mo3O12", "space_group": "P2_1/c", "property": "point defect", "of": {"defect": "C on O's site", "site": ["O", "4e", 0.3754, 0.2069, 0.4284]}, "method": {"name": "r²SCAN supercell at one k-point, searched from several starting structures in PBEsol, relaxed in VASP, given its energies by single points in our DFT code, corrected for its size, and set against HSE06's band edges", "program": "VASP 6.6.1 for the supercells' structures, with our DFT code for their energies, our DFT code for the band edges and the permittivity, and pydefect 0.10.1 for the correction", "known_error": "Twenty-four acceptors' levels were 0.26 eV from measured ones on average, and mostly too deep; formation energies were 0.5 eV off for Schottky and Frenkel pairs, nearly all in halides, and a like calculation of neutral oxygen vacancies was 0.8 eV off. All those tests but the oxygen vacancies' had VASP's energies for the supercells, and not our DFT code's. The cells weren't relaxed again in our DFT code, which would usually change the energies only slightly. A capture's relaxation and emission peak are more sensitive to that."}, "notes": ["The remaining notes are on the crystal's structure and ground state.", "With spin–orbit coupling a gap in r²SCAN is usually too narrow, so it needn't be nearer the real one than the gap without."], "caution": "Some of these results are doubtful; see the notes after them.", "values": {"host_band_gap_eV": 3.68, "stable_charges": null, "transition_levels": [{"charges": "+4/+3", "above_valence_band_eV": null, "below_conduction_band_eV": null}, {"charges": "+3/+2", "above_valence_band_eV": null, "below_conduction_band_eV": null}, {"charges": "+2/0", "above_valence_band_eV": null, "below_conduction_band_eV": null}, {"charges": "0/-2", "above_valence_band_eV": 2.53, "below_conduction_band_eV": 1.15}], "formation_energy_with_fermi_level_at_valence_band_top_eV": {"+4": -3.8, "+3": null, "+2": null, "+1": 3.69, "0": 6.2, "-1": 8.98, "-2": 11.26}, "formation_energy_with_fermi_level_in_mid_gap_eV": null, "growth_for_these_energies": {"favours_the_defect": "most", "chemical_potentials_from_elements_at_0_K_eV": {"C": -0.99, "O": -1.59}, "in_equilibrium_with": ["solid Bi₂Mo₂O₉ from the Materials Project", "solid Mo₄O₁₁ from OQMD", "solid Bi₂(CO₃)₃ (structure by analogy)"]}, "unpaired_electrons": {"+4": 0, "+3": null, "+2": 0, "0": 0, "-2": 0}, "capture_of_a_carrier": {"charge_before": -2, "captures": "hole", "zero_phonon_line_eV": 2.28, "relaxation_energy_eV": 0.83, "mean_phonon_energy_meV": 58, "huang_rhys_factor": 14.3, "classical_barrier_to_nonradiative_capture_eV": 0.64, "emission_peak_if_radiative_eV": 1.45, "emission_width_at_300_K_eV": 0.57}}, "structure": {"cell": {"a": 7.709, "b": 11.463, "c": 11.951, "beta": 114.61}, "sites": [["Bi", "4e", 0.09, 0.1294, 0.4181], ["Bi", "4e", 0.2634, 0.6329, 0.7562], ["Mo", "4e", 0.0435, 0.6139, 0.4191], ["Mo", "4e", 0.2601, 0.1321, 0.8006], ["Mo", "4e", 0.4241, 0.6501, 0.1073], ["O", "4e", 0.0444, 0.2087, 0.8007], ["O", "4e", 0.0606, 0.0542, 0.2394], ["O", "4e", 0.1276, 0.2108, 0.0783], ["O", "4e", 0.1345, 0.5493, 0.5777], ["O", "4e", 0.1564, 0.0584, 0.6603], ["O", "4e", 0.2219, 0.6962, 0.1489], ["O", "4e", 0.2319, 0.7043, 0.4328], ["O", "4e", 0.2962, 0.5606, 0.9791], ["O", "4e", 0.3035, 0.0289, 0.9111], ["O", "4e", 0.3754, 0.2069, 0.4284], ["O", "4e", 0.4568, 0.0503, 0.2799], ["O", "4e", 0.4881, 0.185, 0.7973]], "relaxed_in": "r²SCAN", "starting_structure": "a calculated one from the Materials Project"}, "ground_state": {"method": "r²SCAN", "program": "our DFT code", "energy_above_hull_meV_per_atom": 0, "magnetic_order": "none"}, "notes_on_the_results": {"notes": ["Charges from +4 to −2 were calculated, in a supercell of 136 atoms whose images lie 12.0 Å apart. There, at one mean-value k-point, away from Γ, VASP relaxed 23 defect structures with PBEsol, and then, with r²SCAN, the best at each charge that the defect held. A relaxation stops, often at its first step in the second functional, once it is predicted to gain under 4 meV more in the first or 8 meV in the second, and that gain is counted. One that runs out of steps may have up to 50 meV left. The size correction (after Kumagai and Oba) uses a static permittivity of 18 to 37 by axis. Of three sites it is on the one that is lowest at a charge of −2, by 0.02 and 0.48 eV in PBEsol. Its other charges were started only there, and on another site its levels may differ. Of the twelve sites that O has, only three were calculated.", "Aligned by the mean electrostatic potential, HSE06's valence-band top lies 0.47 eV below r²SCAN's, and its conduction-band bottom 0.30 eV above r²SCAN's, whose gap is 2.91 eV with the supercell's settings. These values leave out spin–orbit coupling, which narrows the ground state's gap by 0.17 eV. Unless it is said below, a deep level stays put while those edges move, so its depth changes by that edge's shift.", "The formation energies and levels are from single points in our DFT code with r²SCAN, at the same k-point, on the structures that VASP relaxed: the perfect cell's and the defect's at charges of +4, +3, +2, +1, 0, −1 and −2. The elements' energies are our DFT code's too, as the chemical potentials are. The structures, the spins, the orbitals that decide which states count and the relaxation that follows a capture are VASP's. So are r²SCAN's own gap and band edges above.", "The level (0/−2) takes more than one electron at once (negative U), and there the charge −1 lies 0.25 eV higher.", "At a charge of −2, it has 1 Mo at 1.85 Å and 1 Bi at 2.23 Å, where O had 1 Mo at 1.88 Å and 1 Bi at 2.33 Å. At a charge of 0, it has 1 O at 1.37 Å and 1 Mo at 1.93 Å, where O had 1 Mo at 1.88 Å, and lies 1.3 Å off the site, and one O atom has moved 0.8 Å off its site. At a charge of +3, with one unpaired electron and 72% of the atoms' spin on one Mo, it has 1 O at 1.14 Å, where O had 1 Mo at 1.88 Å (of which 1 Mo is now 3.50 Å away), and lies 3.8 Å off the site, and 2 O atoms have moved 2.5 to 3.2 Å off their sites. At a charge of +4, it has 1 O at 1.13 Å, where O had 1 Mo at 1.88 Å (of which 1 Mo is now 3.50 Å away), and lies 3.8 Å off the site, and one O atom has moved 3.1 Å off its site.", "At a charge of +2 it or the atoms near it can rearrange, but the best such structure that was found misses being stable by 0.15 eV where it comes nearest: it has 1 O at 1.26 Å, where O had 1 Mo at 1.88 Å (of which 1 Mo is now 2.17 Å away), and lies 1.4 Å off the site.", "At a charge of −2 the defect can capture a hole from the valence-band top, which frees 2.28 eV. The atoms then move, by 3.4 amu^½ Å in mass-weighted distance, and give 0.83 eV to phonons, so the emission peaks at 1.45 eV. Of that relaxation, 0.23 eV is the correction for the cell's size, mostly for the ions' polarisation beyond it. The motion and its forces are only those within the cell. By the forces that set off that motion, the phonons' mean energy is 58 meV, and so the Huang–Rhys factor is 14. That makes the band 0.51 eV wide at half its height in the cold, and 0.57 eV at 300 K. The two states' parabolas cross 0.64 eV up, which is the classical barrier to capture without light. Any error in HSE06's gap passes into these energies. This capture is at the level (−1/−2), 2.28 eV above the valence-band top and 1.41 eV below the conduction-band bottom. That isn't among the levels above, since the state at a charge of −1 misses being stable by 0.25 eV where it comes nearest. In that state, with one unpaired electron and 63% of the atoms' spin on one C, it has 1 Mo at 1.94 Å and 1 Bi at 2.30 Å, where O had 1 Mo at 1.88 Å and 1 Bi at 2.33 Å. Stiff modes rule the phonons' mean energy, so the Huang–Rhys factor is a lower bound. In our tests in GaN, this method's emission peaks were 0.15 to 0.9 eV too low.", "The closed shell at a charge of +2 came out unstable beside a stable open one, from whose structure it wasn't started. So a lower form or spin of it may have been missed, and its energy and levels aren't settled. That charge may be the lowest in mid-gap, so the energy there isn't settled.", "These numbers aren't settled, and are only for information. With the Fermi level at the valence-band top, the formation energy came out at 1.30 eV at a charge of +2.", "O₂ is taken as no richer than at 1000 K and 1 bar, and all else is at 0 K. With the Fermi level near enough to the valence-band top its energy is below zero, so it would form until it had pushed the Fermi level back.", "No charge more positive than +4 was calculated, though it may reach one, so a level may be missing, and the formation energy too high. At a charge of +3 and +4 it has moved so far that it is really an interstitial beside a vacancy. Only the nearest neighbours are listed, so longer bonds may be left out. In such a compound of Bi and Mo, HSE06's gap may be too wide as well as too narrow, and the levels' depths err with it. The edges' error also passes into the formation energies of charged states, and of those with a shallow or localised carrier.", "Another form of this crystal is 1 meV per atom lower, so this one may be unstable to a distortion that this supercell can't hold.", "At some charges this defect may be lower with a carrier that traps itself beside it, since such a trap wasn't sought at every charge. So the values that this is likeliest to change aren't given, and the others are for the structures that were found.", "The remaining notes are on the crystal's structure and ground state.", "The ground state's band edges weren't searched for again with spin–orbit coupling, so its gap with that may be too wide.", "Without spin–orbit coupling, a wide gap in r²SCAN of an oxide of Bi is typically within about 10% of the measured edge of absorption."]}, "run_times": {"this_property": ["Our DFT code, r²SCAN single point (68 atoms, 12 k-points): 19 s on 16 vCPUs (AMD EPYC).", "Our DFT code, r²SCAN single point, 8 runs (136 atoms, 1 k-point): from 71 s (charged cell) to 6.8 min (spin-polarised, charged cell) on 4 vCPUs (Intel Xeon), summing to 33 min.", "Our DFT code, HSE06 single point with band energies (68 atoms, 6 k-points, bands at 3 k-points): 7.0 min on 32 vCPUs (AMD EPYC).", "Our DFT code, r²SCAN single point with band energies (68 atoms, 24 k-points, bands at 4 k-points): 31 s on 16 vCPUs (AMD EPYC).", "Our DFT code, r²SCAN DFPT Γ-point phonons, permittivity and Born charges with their ground state (68 atoms, 20 k-points, further k-points of its own for the field's response): 13 min on 16 vCPUs (AMD EPYC).", "pydefect, finite-size charge corrections, 29 runs: 2 to 4 s each on 4 vCPUs, summing to 75 s.", "Its runs, timed or not, include those on the perfect crystal, and any on an element, but not those behind its hull of competing phases."]}}